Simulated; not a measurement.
{"formula": "C3H5ClN4O4", "space_group": "P2_1/c", "property": "spin–orbit splittings at the band edges", "method": {"name": "r²SCAN with spin–orbit coupling", "program": "dft", "known_error": "In our tests on 11 semiconductors with no atom heavier than tellurium, r²SCAN's split-off energies were typically 5% under the measured ones (in Carrier and Wei, arXiv:cond-mat/0403409), while its gaps are usually too narrow, and its spin splittings have had only one test against measurement (Sakano et al., arXiv:1205.3005)."}, "notes": ["The bands, and so the gap, were made self-consistent with spin–orbit coupling, with no atom moved.", "The crystal has an inversion, which with time reversal keeps every level twofold, so no band's spins are split.", "Coordinates of k are in the reciprocal axes of the conventional cell.", "The remaining notes are on the crystal's structure and ground state.", "In a crystal of molecules, the gap in r²SCAN+rVV10 was typically 35 to 45% narrower than by G₀W₀ in our tests."], "values": {"r²SCAN_gap_without_the_coupling_eV": 2.12, "r²SCAN_gap_with_the_coupling_eV": 2.12, "valence_top_at": "zone-boundary point k = (0.5, 0, 0)", "conduction_bottom_at": "zone-boundary point k = (0.5, 0, 0)", "valence_spin_splitting_meV": 0, "valence_spin_splitting_coefficient_α_eV_Å": 0, "conduction_spin_splitting_meV": 0, "conduction_spin_splitting_coefficient_α_eV_Å": 0}, "structure": {"cell": {"a": 7.94, "b": 9.543, "c": 10.228, "beta": 114.62}, "sites": [["C", "4e", 0.0876, 0.2458, 0.4859], ["C", "4e", 0.1518, 0.6281, 0.4755], ["C", "4e", 0.2677, 0.1637, 0.555], ["H", "4e", 0.0694, 0.2366, 0.1818], ["H", "4e", 0.0965, 0.684, 0.6915], ["H", "4e", 0.1566, 0.5461, 0.5514], ["H", "4e", 0.1653, 0.5794, 0.3843], ["H", "4e", 0.2688, 0.6992, 0.5292], ["O", "4e", 0.1924, 0.5292, 0.8976], ["O", "4e", 0.393, 0.1182, 0.3848], ["O", "4e", 0.4126, 0.1209, 0.0482], ["O", "4e", 0.4159, 0.7204, 0.8051], ["N", "4e", 0.0234, 0.2018, 0.0777], ["N", "4e", 0.0233, 0.2402, 0.8488], ["N", "4e", 0.287, 0.0748, 0.4334], ["N", "4e", 0.4395, 0.2345, 0.1057], ["Cl", "4e", 0.2862, 0.055, 0.6947]], "relaxed_in": "r²SCAN+rVV10", "starting_structure": "a measured one from the Crystallography Open Database"}, "ground_state": {"method": "r²SCAN+rVV10", "program": "dft", "energy_above_hull_meV_per_atom": 629, "magnetic_order": "none"}, "notes_on_the_results": {"notes": ["Without the coupling, neither edge is a threefold level that lies clear of the other bands, so no split-off energy is given.", "The remaining notes are on the crystal's structure and ground state.", "Its volume ends 6% smaller than in the measured structure from which it began. The calculation leaves out thermal and zero-point expansion."]}, "run_times": {"this_property": ["r²SCAN single point, 2 runs (68 atoms): 14 s (16 k-points) and 20 s (60 k-points) on 16 vCPUs (Intel Xeon).", "r²SCAN single point with band energies, 2 runs (68 atoms, 16 k-points): 26 s (bands at 5 k-points) and 28 s (bands at 51 k-points) on 16 vCPUs (Intel Xeon).", "r²SCAN+SOC single point with band energies (68 atoms, 16 k-points, with a search for the band edges over many further k-points): 53 s on 16 vCPUs (Intel Xeon).", "Together these used 38 vCPU-minutes."]}}